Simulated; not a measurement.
{"formula": "Bi2SeS2", "space_group": "Immm", "property": "barrier to an ion's migration", "of": {"ion": "Bi", "charge": 3, "mechanism": "vacancy", "path": "the easiest"}, "method": {"name": "HSE06 in a supercell, on paths from nudged elastic bands in the learned potential PET-MAD", "program": "The DFT code, with UPET 0.3.1 and ASE 3.30 for the paths", "known_error": "In our tests on 21 barriers of charged defects in insulators, nearly all of them vacancies, HSE06 missed the measured one by 0.16 eV on average and was too low in 17, where r²SCAN missed by 0.13 eV; none of those had a charge of over 2, for which supercells err more."}, "notes": ["The barrier is the least energy, above the lowest form of one isolated vacancy, at which the hops that were found join into an endless path. The energy to make the vacancy, its binding to other defects, and zero-point motion are left out.", "The potential's own figures and the size corrections come from structures that the learned potential PET-MAD relaxed and DFT didn't. The potential was trained on r²SCAN, and has no notion of charge.", "Each energy has its own size correction, for the strain between the defect and its periodic copies, which the potential finds in a cell of 270 atoms. By a sum over point charges, the charge's interaction with its copies makes the barrier too high by about 0.9 eV divided by the static permittivity, which wasn't calculated.", "HSE06 samples the supercell's whole zone with one special k-point.", "The search follows a limited number of forms and hops, and can miss a lower path.", "Fixed settings of the search for hops, unless a run says otherwise: BFGS relaxes the defect's forms to 0.015 eV/Å or for 150 steps, whichever comes first. Each hop is first relaxed halfway along, in up to 5 of the roomiest ways past the atoms in between. Only hops that may bear on a barrier, and a few more, get a band, by one of those ways. Another way gets one only if its middle lies below that band's top, so a lower way can be missed. A band starts with 5 to 9 images between its ends, and has springs of 1 eV/Å² and the improved tangent. FIRE moves it to 0.3 eV/Å or for 25 steps, and then, with its top image climbing and looser limits for the others, to 0.04 eV/Å or for 80 steps. A band that passes a resting place is split there. A top image that hasn't settled is then moved on its own, by BFGS. A hop is given up if its ends relax to other places, if over 0.12 eV/Å is left on its top image, or if an atom jumps over 2.2 Å between images. In a larger cell BFGS relaxes each form and saddle to 0.01 eV/Å or for 110 steps, with a saddle kept from moving along its unstable mode, or along its band if none is found. It counts as lost there if its fastest atom's distance to one of its 4 nearest neighbours changes by over 0.3 Å. Any band still running 120 minutes into the search is stopped, and so is any relaxation at 180 minutes.", "Fixed settings of the denser bands in PET-MAD: up to 12 hops that still have no saddle, and may decide the easiest path or the barrier that was asked for, get such bands from two starts, and keep the lower. Those have 7 to 35 images between their ends, whatever number the run has set, and springs of 5 eV/Å². FIRE moves them whole for up to 250 steps, and only then do their top images climb, by BFGS. They are given up 220 minutes into the search, and in this potential the search's other two limits on time are 180 minutes longer than usual.", "Fixed settings of DFT's correction of a hop: it takes up to 10 quasi-Newton steps, which start from the potential's force constants and move no atom over 0.2 Å. They end once the next is predicted to change the energy by under 0.02 eV, or 0.06 after the last that is allowed, and that change is added. A saddle whose first forces reach 0.15 eV/Å (rms) is also tested by a step off it, if any step is left. HSE06 takes its own such steps after the semilocal functional's, from that one's geometry and force constants wherever it has settled the cell.", "The values leave out spin–orbit coupling.", "The remaining notes are on the crystal's structure and ground state.", "The ground state's two gaps alone don't show whether spin–orbit coupling has inverted the bands.", "Without spin–orbit coupling, the gap in r²SCAN+rVV10 of a compound of Pb, Bi or Po can be far wider than the real one, as it is in PbTe and Bi₂Te₃.", "With spin–orbit coupling a gap in r²SCAN+rVV10 is usually too narrow, unless the bands are inverted, so it needn't be nearer the real one than the gap without."], "caution": "Some of these results are doubtful; see the notes after them.", "values": {"barrier_eV": 0.77, "path_crosses_the_crystal": "along a", "hops_calculated_in_DFT": [{"between": "two Bi sites", "length_Å": 4.08, "direction": "along a", "saddle_above_the_lowest_form_eV": 0.77}, {"between": "two Bi sites", "length_Å": 4.16, "saddle_above_the_lowest_form_eV": 0.96}], "neighbours_of_the_moving_ion": {"at_the_limiting_saddle": "2 S at 2.51 to 2.86 Å and 1 Se at 2.69 Å", "nearest_other_atom_there": "S at 3.03 Å", "nearest_S_there_had_they_not_moved": "2.56 to 3.01 Å", "nearest_S_when_it_is_on_its_lattice_site": "4 at 2.80 Å"}, "size_correction_in_the_barrier_eV": -0.06, "by_the_learned_potential_alone": {"barrier_eV": 0.85, "energies_along_the_limiting_hop_without_size_correction_eV": [0.0, 0.0, 0.01, 0.04, 0.14, 0.34, 0.59, 0.75, 0.75, 0.7, 0.68, 0.68, 0.76, 0.89, 0.83, 0.73, 0.69, 0.67, 0.67, 0.69, 0.73, 0.83, 0.91, 0.8, 0.72, 0.7, 0.7, 0.74, 0.78, 0.7, 0.47, 0.22, 0.06, 0.02, 0.01, 0.0, 0.0], "limiting_hop_bows_by_Å": 1.6}}, "structure": {"cell": {"a": 4.083, "b": 5.559, "c": 12.976}, "sites": [["Bi", "4i", 0, 0, 0.1607], ["Se", "2b", 0, 0.5, 0.5], ["S", "4j", 0.5, 0, 0.3082]], "relaxed_in": "r²SCAN+rVV10", "starting_structure": "a calculated one from the Alexandria database"}, "ground_state": {"method": "r²SCAN+rVV10", "program": "dft", "energy_above_hull_meV_per_atom": 81, "magnetic_order": "none"}, "notes_on_the_results": {"notes": ["The supercell has 45 atoms and repeats every 12.2 Å, with the crystal's lattice held. The vacancy is made by removing Bi³⁺, against a uniform background charge, so no polaron goes with it. A real vacancy may take a lower charge than that. The lattice is r²SCAN+rVV10's, and HSE06's own could give another barrier. Nothing is added to HSE06 for the dispersion forces that the ground state's method has. The potential has no notion of charge, so its own energies may be those of another charge.", "In the potential, and before any correction for the cell's size, the limiting hop has a resting place on the way, 0.24 eV below the saddle.", "For comparison, r²SCAN+rVV10 by the DFT code puts the limiting saddle 0.75 eV above the same form of the vacancy, with the same correction for the cell's size, where HSE06 has 0.77.", "On the vacancy as r²SCAN+rVV10 had relaxed it, HSE06 found forces of 0.11 eV/Å (rms), and took 1 step, which moved atoms by up to 0.10 Å. On the saddle as r²SCAN+rVV10 had relaxed it, HSE06 found forces of 0.13 eV/Å (rms), and took 1 step, which moved atoms by up to 0.08 Å.", "Of 5 candidate hops, the potential has a finished band for 4. With no correction for the cell's size, it has the limiting hop's top at 0.91 eV. The lowest hops that this calculation left to the potential are one of 4.17 Å along c, with its top at 0.62 eV; one of 5.56 Å along b, at 1.69 eV. Those with no finished band include one of 5.84 Å in the ac plane, whose roughly relaxed middle lies at 1.43 eV.", "The limiting hop has another hump, at 0.78 eV in the potential, which DFT didn't calculate, so the barrier may be higher.", "HSE06's barrier was sought only for the easiest path. In the semilocal functional, the easiest path takes 0.75 eV, and joining hops into one network in all three directions takes 0.98 eV, by a calculation that rests partly on structures which only the potential relaxed.", "To the potential this lattice is squeezed, with a mean pressure of 0.9 GPa, which can shift its own values.", "In the supercell the potential has 0.91 eV for the saddle that limits its own easiest path, and on the same structures, with no atom moved, a second potential, PET-OMat, has 0.91 eV.", "The remaining notes are on the crystal's structure and ground state.", "Another structure of this formula, one built by analogy with a form of Bi₂Te₂Se, in space group R-3m, lies 39 meV per atom below the crystal."]}, "run_times": {"this_property": ["HSE06 single point, 7 runs: from 9 s (5 atoms, 48 k-points) to 62 s (44 atoms, 1 k-point, charged cell) on 16 vCPUs (AMD EPYC), summing to 5.5 min.", "The learned potential PET-MAD, relaxations and nudged elastic bands for a vacancy's hops, then single points of the smaller cell in PET-OMat (44 atoms, at least 4 paths, minima and saddles relaxed again with 269 atoms): 28 min on 16 vCPUs (Intel Xeon).", "The learned potential PET-MAD, finite-difference Hessian to precondition DFT's steps, 3 runs (44 atoms): 35 to 38 s each on 4 vCPUs (AMD EPYC), summing to 1.9 min.", "r²SCAN+rVV10 single point, 9 runs (44 atoms, 1 k-point, charged cell): 20 to 27 s each on 4 vCPUs (AMD EPYC), summing to 3.4 min.", "Together these used 9.2 vCPU-hours."]}}